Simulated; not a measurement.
{"formula": "Hf3VSe8", "space_group": "R-3m", "property": "orbital make-up of the electronic states", "method": {"name": "r²SCAN+rVV10, with Löwdin's projections of the states", "program": "our DFT code", "known_error": "In our tests on 61 crystals, our DFT code and VASP agreed within 0.05 eV on a centre and 1 point on a share nine times in ten, but another choice of orbitals often changes a share by 10 to 60% of itself, and typically moves a centre by 0.1 eV, or by 0.3 for an early metal's d and 0.7 for a metal's p."}, "notes": ["Our DFT code projects the states on free atoms' orbitals, made orthogonal by Löwdin's method, and our own script averages over energy, so counts and shares are approximate.", "A shell's centre is the mean energy of the middle 80% of its filled states, over all its element's atoms, and its marks are the means around their 10% and 90% points. Its count includes its share of the bonds, so a formally empty shell has one too.", "Energies are from the Fermi level, and states are counted down to −17 eV. A shell may have gaps between its marks, so its centre is a mean and needn't be a level. Weight in a distant band can pull a mark far out, and the centre too.", "Densities of states are of both spins, and are converged to about 5%, except beside narrow peaks and in dips. Those at the Fermi level are averaged over about 0.1 eV, so beside a steep edge they take in its tail.", "The rest of the states lies in shells that aren't named, such as most elements' outer s, or in no orbital, as between the atoms. Most metals' empty p shells aren't projected on, so their neighbours' counts and shares take in part of that weight.", "These states are calculated without spin–orbit coupling, which would split Hf 5d and Se 4p.", "The remaining notes are on the crystal's structure and ground state.", "Without a U, r²SCAN+rVV10 can turn an insulating sulfide or selenide with moments into a metal, as r²SCAN did GaV₄S₈ in our tests, though most such metals had no gap in HSE06 either.", "r²SCAN+rVV10 can give a metal moments that are too large, or that the real one lacks, and can choose the wrong order."], "caution": "The crystal's structure or ground state is in some doubt; see the notes after the results.", "values": {"filled_shells": {"Hf 5d": {"electrons_per_atom": 2.7, "centre_eV": null, "lower_mark_eV": null, "upper_mark_eV": -1.6}, "V 3d": {"electrons_per_atom": 3.6, "centre_eV": -2.05, "lower_mark_eV": -4.6, "upper_mark_eV": -0.3}, "Se 4p": {"electrons_per_atom": 4.5, "centre_eV": -2.6, "lower_mark_eV": -4.3, "upper_mark_eV": -1.0}}, "states_at_the_fermi_level_per_eV_per_atom": 0.26, "mean_states_per_eV_per_atom_in_ranges_from_the_fermi_level": {"−1.5 to 0 eV": 0.57, "−0.3 to 0 eV": 0.32, "0 to 0.3 eV": 0.31, "0 to 1.5 eV": 0.24}, "shares_at_the_fermi_level_percent": {"Se 4p": 56, "V 3d": 36, "Hf 5d": 6, "the rest": 2}, "states_at_the_fermi_level_per_eV_per_atom_of_its_element": {"Hf 5d": 0.058, "V 3d": 1.12, "Se 4p": 0.22}}, "structure": {"cell": {"a": 7.356, "c": 19.032}, "sites": [["Hf", "9d", 0.5, 0, 0.5], ["V", "3b", 0, 0, 0.5], ["Se", "6c", 0, 0, 0.2504], ["Se", "18h", 0.1612, 0.8388, 0.581]], "relaxed_in": "r²SCAN+rVV10", "starting_structure": "a calculated one from the Alexandria database"}, "ground_state": {"method": "r²SCAN+rVV10", "program": "our DFT code", "energy_above_hull_meV_per_atom": 51, "magnetic_order": "ferromagnetic", "kind_of_order_is_decided_in_this_method": false}, "notes_on_the_results": {"notes": ["Part of Hf 5d lies far down, among the s bands, which pull its lower mark down to −10.9 eV, and can pull its centre too, which comes out at −3.58 eV, so neither is given as a value.", "Within 1.5 eV of the Fermi level the density of states, per eV and atom and averaged over about 0.1 eV, is highest (0.95) at −1.20 eV. Within 1.5 eV of the Fermi level it is lowest (0.029) at +0.70 eV.", "The remaining notes are on the crystal's structure and ground state.", "The magnetic order is undecided, since the lowest states are too close to rank with confidence."]}, "run_times": {"this_property": ["Our DFT code, r²SCAN+rVV10 single point with density of states (12 atoms, 294 k-points, 1,859-point k-mesh for the density of states, spin-polarised): 18 min on 16 vCPUs (Intel Xeon)."]}}